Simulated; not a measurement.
{"formula": "LaPd2Zn4", "space_group": "P4_2/mnm", "property": "Bader charges", "method": {"name": "r²SCAN, with Bader's analysis of the density", "program": "our DFT code", "known_error": "In our tests on over 100 crystals, our DFT code's and VASP's mean charges of an element differed by 0.01 e in the median, and by about 0.3 e at most, in perchlorates, where our DFT code's match a calculation with all the electrons."}, "notes": ["A Bader charge is not an oxidation state: in a salt it's usually smaller, and in an alloy it also counts how the atoms share the space.", "Our own script averages the atoms' charges, and gives any maximum of the density on a bond between two like atoms of a non-metal or metalloid to those atoms.", "Electrons between the atoms, as in an electride, count as an atom's unless the density has a maximum there."], "values": {"mean_charges_e": {"La": 1.54, "Pd": -0.97, "Zn": 0.1}, "mean_basin_volumes_Å3": {"La": 21.5, "Pd": 21.0, "Zn": 14.6}}, "structure": {"cell": {"a": 7.576, "c": 4.254}, "sites": [["La", "2a", 0, 0, 0], ["Pd", "4f", 0.2749, 0.2749, 0], ["Zn", "8i", 0.1462, 0.592, 0]], "relaxed_in": "r²SCAN", "starting_structure": "a calculated one from the Alexandria database"}, "ground_state": {"method": "r²SCAN", "program": "our DFT code", "energy_above_hull_meV_per_atom": 0, "magnetic_order": "none"}, "run_times": {"this_property": ["Our DFT code, r²SCAN single point with Bader charges (14 atoms, 350 k-points): 47 s on 4 vCPUs (AMD EPYC)."]}}